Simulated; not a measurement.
{"series": "the Al vacancy in a stack of Al₂O₃ on Al₀.₂₅Ga₀.₇₅N(0001), by its depth at interface 2, the N face, (000-1), of Al₀.₂₅Ga₀.₇₅N under Al₂O₃", "what_changes": "its depth, and with it the local bonds and strain, and the potential of any built-in field, which in a glass is an accident of this small cell", "about": "These values are gathered from the members' own records, and the series may have further members that aren't given here. A pair of members is compared in the methods that have both. The methods disagree on it if two put it in opposite orders, each by more than any stated margin, and it's otherwise too close to tell if one is within that margin. Signs are counted likewise. A percentage is null where the mean size is within the margin. Agreement between methods doesn't show that they're right.", "quantities": [{"quantity": "the level +4/+3, in eV over the valence edge of Al₀.₂₅Ga₀.₇₅N", "methods_and_checks": ["Plane-wave PAW DFT, with waves that fade out about a cutoff of 510 eV and end at 561, the one k-point (¼, ¼, ¼) and 0.01 eV of Gaussian smearing. The meta-GGA r²SCAN and the screened hybrid HSE06 each relaxed all the atoms, at a fixed lattice. Each cell is a periodic stack of 200 to 350 atoms or so, and a charge's images are corrected for in a model of layered dielectrics. Each charge has the lowest form that a search found near that site with the charge kept at the defect. Where a level lies outside the stack's gap, one of its charges is only metastable, and may lie several eV over a form that gives its carrier to the bands. A layer's band edges are calculated apart, in the same functional on a k-mesh, and lined up by the potential at its inner atoms. They are the bulk material's, and lack a thin layer's confinement, though a monolayer's are those of the lone sheet. A crystal's have r²SCAN's shift from spin–orbit coupling, which nothing else has, and a glass's lie in the tails of its bands. Against 10 measured levels of dangling bonds at Si and SiC under SiO₂, HSE06 was 0.58 eV off on average (28% of the gap). That failed our check, as it did no better between like cases than predicting no change. On Si its +1/0 levels were on average 0.31 eV too low (28%), and its 0/−1 levels 0.13 eV too high (12%). On SiC those of a C adatom over a second-layer C, which may not be the measured centre, were 2.01 eV too high (62%). On the hollow site, which was tried afterwards, its +1/0 level was 0.43 eV too low (13%), and its 0/−1 level 0.92 eV too high (28%). Against 46 measured levels of main-group defects in bulk crystals, placed in the middle of such stacks' channels, HSE06 gave a value for 43, and was 0.13 eV off on average (7% of the gap). That missed our marks, but beat predicting no change between like cases. Against 24 measured levels of transition metals placed likewise, HSE06 was 0.18 eV off on average (13% of the gap). That passed our check. Against 9 measured levels in insulators, which are less surely assigned, HSE06 gave a value for 7, and was 0.54 eV off on average (8% of the insulator's calculated gap), mostly too low. That missed our marks, but beat predicting no change between like cases. Against 36 measured valence offsets at insulators, HSE06 was 0.73 eV off on average (36% of their size), mostly too low. That missed our marks, but beat predicting no change between like cases. HSE06's isotropic hyperfine couplings were a median of 22% from 9 measured ones. That missed our marks, but beat predicting no change between like cases. On Al₂O₃ on Al₀.₂₅Ga₀.₇₅N(0001): The disorder of so small a cell leaves a built-in field of about 0.6 V/nm in the film, in HSE06, which shifts its levels with depth. The Al₂O₃ has partly ordered, following the crystal, with its O in five planes, so it is no true glass, though its band edges are taken as the glass's."], "members": [{"member": "4.1 Å into the Al₀.₂₅Ga₀.₇₅N from interface 2, the N face, (000-1), of Al₀.₂₅Ga₀.₇₅N under Al₂O₃ (at Al47, which was bonded to four N)", "note": "In HSE06's charge +4, +3 and +2 a neighbouring N has moved into the vacant site and left its own, which makes another defect. So a level between such a charge and another joins two different defects. A cell of twice the area moves HSE06's energy of charge +4 by +0.30 eV, so the values aren't converged to better than that.", "HSE06": 0.26, "HISS": 0.85, "TASK": -0.22, "r²SCAN": -0.27}, {"member": "6.0 Å into the Al₀.₂₅Ga₀.₇₅N from interface 1, the Ga face, (0001), of Al₀.₂₅Ga₀.₇₅N under Al₂O₃ (at Al83, which was bonded to four N)", "note": "In HSE06's charge +4, +3 and +2 a neighbouring N has moved into the vacant site and left its own, which makes another defect. So a level between such a charge and another joins two different defects. ", "HSE06": 0.16, "HISS": 0.61, "TASK": -0.43, "r²SCAN": -0.36}], "agreement": {"margin": 0.05, "HISS against HSE06": {"on_each_member's_sign": {"agree": 2, "disagree": 0}, "on_each_pair's_order": {"agree": 1, "disagree": 0}, "mean_difference": 0.52, "mean_absolute_difference_as_percent_of_the_mean_size": 247.6, "mean_absolute_difference_in_changes_between_members_as_percent_of_their_mean_size": 140.0}, "TASK against HSE06": {"on_each_member's_sign": {"agree": 0, "disagree": 2}, "on_each_pair's_order": {"agree": 1, "disagree": 0}, "mean_difference": -0.535, "mean_absolute_difference_as_percent_of_the_mean_size": 254.8, "mean_absolute_difference_in_changes_between_members_as_percent_of_their_mean_size": 110.0}, "r²SCAN against HSE06": {"on_each_member's_sign": {"agree": 0, "disagree": 2}, "on_each_pair's_order": {"agree": 1, "disagree": 0}, "mean_difference": -0.525, "mean_absolute_difference_as_percent_of_the_mean_size": 250.0, "mean_absolute_difference_in_changes_between_members_as_percent_of_their_mean_size": 10.0}}}, {"quantity": "the level +3/+2, in eV over the valence edge of Al₀.₂₅Ga₀.₇₅N", "methods_and_checks": ["Plane-wave PAW DFT, with waves that fade out about a cutoff of 510 eV and end at 561, the one k-point (¼, ¼, ¼) and 0.01 eV of Gaussian smearing. The meta-GGA r²SCAN and the screened hybrid HSE06 each relaxed all the atoms, at a fixed lattice. Each cell is a periodic stack of 200 to 350 atoms or so, and a charge's images are corrected for in a model of layered dielectrics. Each charge has the lowest form that a search found near that site with the charge kept at the defect. Where a level lies outside the stack's gap, one of its charges is only metastable, and may lie several eV over a form that gives its carrier to the bands. A layer's band edges are calculated apart, in the same functional on a k-mesh, and lined up by the potential at its inner atoms. They are the bulk material's, and lack a thin layer's confinement, though a monolayer's are those of the lone sheet. A crystal's have r²SCAN's shift from spin–orbit coupling, which nothing else has, and a glass's lie in the tails of its bands. Against 10 measured levels of dangling bonds at Si and SiC under SiO₂, HSE06 was 0.58 eV off on average (28% of the gap). That failed our check, as it did no better between like cases than predicting no change. On Si its +1/0 levels were on average 0.31 eV too low (28%), and its 0/−1 levels 0.13 eV too high (12%). On SiC those of a C adatom over a second-layer C, which may not be the measured centre, were 2.01 eV too high (62%). On the hollow site, which was tried afterwards, its +1/0 level was 0.43 eV too low (13%), and its 0/−1 level 0.92 eV too high (28%). Against 46 measured levels of main-group defects in bulk crystals, placed in the middle of such stacks' channels, HSE06 gave a value for 43, and was 0.13 eV off on average (7% of the gap). That missed our marks, but beat predicting no change between like cases. Against 24 measured levels of transition metals placed likewise, HSE06 was 0.18 eV off on average (13% of the gap). That passed our check. Against 9 measured levels in insulators, which are less surely assigned, HSE06 gave a value for 7, and was 0.54 eV off on average (8% of the insulator's calculated gap), mostly too low. That missed our marks, but beat predicting no change between like cases. Against 36 measured valence offsets at insulators, HSE06 was 0.73 eV off on average (36% of their size), mostly too low. That missed our marks, but beat predicting no change between like cases. HSE06's isotropic hyperfine couplings were a median of 22% from 9 measured ones. That missed our marks, but beat predicting no change between like cases. On Al₂O₃ on Al₀.₂₅Ga₀.₇₅N(0001): The disorder of so small a cell leaves a built-in field of about 0.6 V/nm in the film, in HSE06, which shifts its levels with depth. The Al₂O₃ has partly ordered, following the crystal, with its O in five planes, so it is no true glass, though its band edges are taken as the glass's."], "members": [{"member": "4.1 Å into the Al₀.₂₅Ga₀.₇₅N from interface 2, the N face, (000-1), of Al₀.₂₅Ga₀.₇₅N under Al₂O₃ (at Al47, which was bonded to four N)", "note": "In HSE06 these two charges are never the lowest together. In HSE06's charge +4, +3 and +2 a neighbouring N has moved into the vacant site and left its own, which makes another defect. So a level between such a charge and another joins two different defects. A cell of twice the area moves HSE06's energy of charge +4 by +0.30 eV, so the values aren't converged to better than that.", "HSE06": 1.09, "HISS": 1.4, "TASK": 0.53, "r²SCAN": 0.5}, {"member": "6.0 Å into the Al₀.₂₅Ga₀.₇₅N from interface 1, the Ga face, (0001), of Al₀.₂₅Ga₀.₇₅N under Al₂O₃ (at Al83, which was bonded to four N)", "note": "In HSE06 these two charges are never the lowest together. In HSE06's charge +4, +3 and +2 a neighbouring N has moved into the vacant site and left its own, which makes another defect. So a level between such a charge and another joins two different defects. ", "HSE06": 1.13, "HISS": 1.45, "TASK": 0.59, "r²SCAN": 0.53}], "agreement": {"margin": 0.05, "HISS against HSE06": {"on_each_member's_sign": {"agree": 2, "disagree": 0}, "on_each_pair's_order": {"agree": 0, "disagree": 0, "too_close_to_tell": 1}, "mean_difference": 0.315, "mean_absolute_difference_as_percent_of_the_mean_size": 28.4, "mean_absolute_difference_in_changes_between_members_as_percent_of_their_mean_size": null}, "TASK against HSE06": {"on_each_member's_sign": {"agree": 2, "disagree": 0}, "on_each_pair's_order": {"agree": 0, "disagree": 0, "too_close_to_tell": 1}, "mean_difference": -0.55, "mean_absolute_difference_as_percent_of_the_mean_size": 49.5, "mean_absolute_difference_in_changes_between_members_as_percent_of_their_mean_size": null}, "r²SCAN against HSE06": {"on_each_member's_sign": {"agree": 2, "disagree": 0}, "on_each_pair's_order": {"agree": 0, "disagree": 0, "too_close_to_tell": 1}, "mean_difference": -0.595, "mean_absolute_difference_as_percent_of_the_mean_size": 53.6, "mean_absolute_difference_in_changes_between_members_as_percent_of_their_mean_size": null}}}, {"quantity": "the level +3/0, in eV over the valence edge of Al₀.₂₅Ga₀.₇₅N", "methods_and_checks": ["Plane-wave PAW DFT, with waves that fade out about a cutoff of 510 eV and end at 561, the one k-point (¼, ¼, ¼) and 0.01 eV of Gaussian smearing. The meta-GGA r²SCAN and the screened hybrid HSE06 each relaxed all the atoms, at a fixed lattice. Each cell is a periodic stack of 200 to 350 atoms or so, and a charge's images are corrected for in a model of layered dielectrics. Each charge has the lowest form that a search found near that site with the charge kept at the defect. Where a level lies outside the stack's gap, one of its charges is only metastable, and may lie several eV over a form that gives its carrier to the bands. A layer's band edges are calculated apart, in the same functional on a k-mesh, and lined up by the potential at its inner atoms. They are the bulk material's, and lack a thin layer's confinement, though a monolayer's are those of the lone sheet. A crystal's have r²SCAN's shift from spin–orbit coupling, which nothing else has, and a glass's lie in the tails of its bands. Against 10 measured levels of dangling bonds at Si and SiC under SiO₂, HSE06 was 0.58 eV off on average (28% of the gap). That failed our check, as it did no better between like cases than predicting no change. On Si its +1/0 levels were on average 0.31 eV too low (28%), and its 0/−1 levels 0.13 eV too high (12%). On SiC those of a C adatom over a second-layer C, which may not be the measured centre, were 2.01 eV too high (62%). On the hollow site, which was tried afterwards, its +1/0 level was 0.43 eV too low (13%), and its 0/−1 level 0.92 eV too high (28%). Against 46 measured levels of main-group defects in bulk crystals, placed in the middle of such stacks' channels, HSE06 gave a value for 43, and was 0.13 eV off on average (7% of the gap). That missed our marks, but beat predicting no change between like cases. Against 24 measured levels of transition metals placed likewise, HSE06 was 0.18 eV off on average (13% of the gap). That passed our check. Against 9 measured levels in insulators, which are less surely assigned, HSE06 gave a value for 7, and was 0.54 eV off on average (8% of the insulator's calculated gap), mostly too low. That missed our marks, but beat predicting no change between like cases. Against 36 measured valence offsets at insulators, HSE06 was 0.73 eV off on average (36% of their size), mostly too low. That missed our marks, but beat predicting no change between like cases. HSE06's isotropic hyperfine couplings were a median of 22% from 9 measured ones. That missed our marks, but beat predicting no change between like cases. On Al₂O₃ on Al₀.₂₅Ga₀.₇₅N(0001): The disorder of so small a cell leaves a built-in field of about 0.6 V/nm in the film, in HSE06, which shifts its levels with depth. The Al₂O₃ has partly ordered, following the crystal, with its O in five planes, so it is no true glass, though its band edges are taken as the glass's."], "members": [{"member": "4.1 Å into the Al₀.₂₅Ga₀.₇₅N from interface 2, the N face, (000-1), of Al₀.₂₅Ga₀.₇₅N under Al₂O₃ (at Al47, which was bonded to four N)", "note": "In HSE06's charge +4, +3 and +2 a neighbouring N has moved into the vacant site and left its own, which makes another defect. So a level between such a charge and another joins two different defects. A cell of twice the area moves HSE06's energy of charge +4 by +0.30 eV, so the values aren't converged to better than that.", "HSE06": 1.0, "HISS": 1.21, "TASK": 0.26, "r²SCAN": 0.26}, {"member": "6.0 Å into the Al₀.₂₅Ga₀.₇₅N from interface 1, the Ga face, (0001), of Al₀.₂₅Ga₀.₇₅N under Al₂O₃ (at Al83, which was bonded to four N)", "note": "In HSE06's charge +4, +3 and +2 a neighbouring N has moved into the vacant site and left its own, which makes another defect. So a level between such a charge and another joins two different defects. ", "HSE06": 1.09, "HISS": 1.37, "TASK": 0.38, "r²SCAN": 0.35}], "agreement": {"margin": 0.05, "HISS against HSE06": {"on_each_member's_sign": {"agree": 2, "disagree": 0}, "on_each_pair's_order": {"agree": 1, "disagree": 0}, "mean_difference": 0.245, "mean_absolute_difference_as_percent_of_the_mean_size": 23.4, "mean_absolute_difference_in_changes_between_members_as_percent_of_their_mean_size": 77.8}, "TASK against HSE06": {"on_each_member's_sign": {"agree": 2, "disagree": 0}, "on_each_pair's_order": {"agree": 1, "disagree": 0}, "mean_difference": -0.725, "mean_absolute_difference_as_percent_of_the_mean_size": 69.4, "mean_absolute_difference_in_changes_between_members_as_percent_of_their_mean_size": 33.3}, "r²SCAN against HSE06": {"on_each_member's_sign": {"agree": 2, "disagree": 0}, "on_each_pair's_order": {"agree": 1, "disagree": 0}, "mean_difference": -0.74, "mean_absolute_difference_as_percent_of_the_mean_size": 70.8, "mean_absolute_difference_in_changes_between_members_as_percent_of_their_mean_size": 0.0}}}, {"quantity": "the level +2/+1, in eV over the valence edge of Al₀.₂₅Ga₀.₇₅N", "methods_and_checks": ["Plane-wave PAW DFT, with waves that fade out about a cutoff of 510 eV and end at 561, the one k-point (¼, ¼, ¼) and 0.01 eV of Gaussian smearing. The meta-GGA r²SCAN and the screened hybrid HSE06 each relaxed all the atoms, at a fixed lattice. Each cell is a periodic stack of 200 to 350 atoms or so, and a charge's images are corrected for in a model of layered dielectrics. Each charge has the lowest form that a search found near that site with the charge kept at the defect. Where a level lies outside the stack's gap, one of its charges is only metastable, and may lie several eV over a form that gives its carrier to the bands. A layer's band edges are calculated apart, in the same functional on a k-mesh, and lined up by the potential at its inner atoms. They are the bulk material's, and lack a thin layer's confinement, though a monolayer's are those of the lone sheet. A crystal's have r²SCAN's shift from spin–orbit coupling, which nothing else has, and a glass's lie in the tails of its bands. Against 10 measured levels of dangling bonds at Si and SiC under SiO₂, HSE06 was 0.58 eV off on average (28% of the gap). That failed our check, as it did no better between like cases than predicting no change. On Si its +1/0 levels were on average 0.31 eV too low (28%), and its 0/−1 levels 0.13 eV too high (12%). On SiC those of a C adatom over a second-layer C, which may not be the measured centre, were 2.01 eV too high (62%). On the hollow site, which was tried afterwards, its +1/0 level was 0.43 eV too low (13%), and its 0/−1 level 0.92 eV too high (28%). Against 46 measured levels of main-group defects in bulk crystals, placed in the middle of such stacks' channels, HSE06 gave a value for 43, and was 0.13 eV off on average (7% of the gap). That missed our marks, but beat predicting no change between like cases. Against 24 measured levels of transition metals placed likewise, HSE06 was 0.18 eV off on average (13% of the gap). That passed our check. Against 9 measured levels in insulators, which are less surely assigned, HSE06 gave a value for 7, and was 0.54 eV off on average (8% of the insulator's calculated gap), mostly too low. That missed our marks, but beat predicting no change between like cases. Against 36 measured valence offsets at insulators, HSE06 was 0.73 eV off on average (36% of their size), mostly too low. That missed our marks, but beat predicting no change between like cases. HSE06's isotropic hyperfine couplings were a median of 22% from 9 measured ones. That missed our marks, but beat predicting no change between like cases. On Al₂O₃ on Al₀.₂₅Ga₀.₇₅N(0001): The disorder of so small a cell leaves a built-in field of about 0.6 V/nm in the film, in HSE06, which shifts its levels with depth. The Al₂O₃ has partly ordered, following the crystal, with its O in five planes, so it is no true glass, though its band edges are taken as the glass's."], "members": [{"member": "4.1 Å into the Al₀.₂₅Ga₀.₇₅N from interface 2, the N face, (000-1), of Al₀.₂₅Ga₀.₇₅N under Al₂O₃ (at Al47, which was bonded to four N)", "note": "In HSE06 these two charges are never the lowest together. In HSE06's charge +4, +3 and +2 a neighbouring N has moved into the vacant site and left its own, which makes another defect. So a level between such a charge and another joins two different defects. A cell of twice the area moves HSE06's energy of charge +4 by +0.30 eV, so the values aren't converged to better than that.", "HSE06": 1.04, "HISS": 0.78, "TASK": 0.03, "r²SCAN": 0.06}, {"member": "6.0 Å into the Al₀.₂₅Ga₀.₇₅N from interface 1, the Ga face, (0001), of Al₀.₂₅Ga₀.₇₅N under Al₂O₃ (at Al83, which was bonded to four N)", "note": "In HSE06 these two charges are never the lowest together. In HSE06's charge +4, +3 and +2 a neighbouring N has moved into the vacant site and left its own, which makes another defect. So a level between such a charge and another joins two different defects. ", "HSE06": 1.24, "HISS": 1.02, "TASK": 0.33, "r²SCAN": 0.28}], "agreement": {"margin": 0.05, "HISS against HSE06": {"on_each_member's_sign": {"agree": 2, "disagree": 0}, "on_each_pair's_order": {"agree": 1, "disagree": 0}, "mean_difference": -0.24, "mean_absolute_difference_as_percent_of_the_mean_size": 21.1, "mean_absolute_difference_in_changes_between_members_as_percent_of_their_mean_size": 20.0}, "TASK against HSE06": {"on_each_member's_sign": {"agree": 1, "disagree": 0, "too_close_to_tell": 1}, "on_each_pair's_order": {"agree": 1, "disagree": 0}, "mean_difference": -0.96, "mean_absolute_difference_as_percent_of_the_mean_size": 84.2, "mean_absolute_difference_in_changes_between_members_as_percent_of_their_mean_size": 50.0}, "r²SCAN against HSE06": {"on_each_member's_sign": {"agree": 2, "disagree": 0}, "on_each_pair's_order": {"agree": 1, "disagree": 0}, "mean_difference": -0.97, "mean_absolute_difference_as_percent_of_the_mean_size": 85.1, "mean_absolute_difference_in_changes_between_members_as_percent_of_their_mean_size": 10.0}}}, {"quantity": "the level +1/0, in eV over the valence edge of Al₀.₂₅Ga₀.₇₅N", "methods_and_checks": ["Plane-wave PAW DFT, with waves that fade out about a cutoff of 510 eV and end at 561, the one k-point (¼, ¼, ¼) and 0.01 eV of Gaussian smearing. The meta-GGA r²SCAN and the screened hybrid HSE06 each relaxed all the atoms, at a fixed lattice. Each cell is a periodic stack of 200 to 350 atoms or so, and a charge's images are corrected for in a model of layered dielectrics. Each charge has the lowest form that a search found near that site with the charge kept at the defect. Where a level lies outside the stack's gap, one of its charges is only metastable, and may lie several eV over a form that gives its carrier to the bands. A layer's band edges are calculated apart, in the same functional on a k-mesh, and lined up by the potential at its inner atoms. They are the bulk material's, and lack a thin layer's confinement, though a monolayer's are those of the lone sheet. A crystal's have r²SCAN's shift from spin–orbit coupling, which nothing else has, and a glass's lie in the tails of its bands. Against 10 measured levels of dangling bonds at Si and SiC under SiO₂, HSE06 was 0.58 eV off on average (28% of the gap). That failed our check, as it did no better between like cases than predicting no change. On Si its +1/0 levels were on average 0.31 eV too low (28%), and its 0/−1 levels 0.13 eV too high (12%). On SiC those of a C adatom over a second-layer C, which may not be the measured centre, were 2.01 eV too high (62%). On the hollow site, which was tried afterwards, its +1/0 level was 0.43 eV too low (13%), and its 0/−1 level 0.92 eV too high (28%). Against 46 measured levels of main-group defects in bulk crystals, placed in the middle of such stacks' channels, HSE06 gave a value for 43, and was 0.13 eV off on average (7% of the gap). That missed our marks, but beat predicting no change between like cases. Against 24 measured levels of transition metals placed likewise, HSE06 was 0.18 eV off on average (13% of the gap). That passed our check. Against 9 measured levels in insulators, which are less surely assigned, HSE06 gave a value for 7, and was 0.54 eV off on average (8% of the insulator's calculated gap), mostly too low. That missed our marks, but beat predicting no change between like cases. Against 36 measured valence offsets at insulators, HSE06 was 0.73 eV off on average (36% of their size), mostly too low. That missed our marks, but beat predicting no change between like cases. HSE06's isotropic hyperfine couplings were a median of 22% from 9 measured ones. That missed our marks, but beat predicting no change between like cases. On Al₂O₃ on Al₀.₂₅Ga₀.₇₅N(0001): The disorder of so small a cell leaves a built-in field of about 0.6 V/nm in the film, in HSE06, which shifts its levels with depth. The Al₂O₃ has partly ordered, following the crystal, with its O in five planes, so it is no true glass, though its band edges are taken as the glass's."], "members": [{"member": "4.1 Å into the Al₀.₂₅Ga₀.₇₅N from interface 2, the N face, (000-1), of Al₀.₂₅Ga₀.₇₅N under Al₂O₃ (at Al47, which was bonded to four N)", "note": "In HSE06 these two charges are never the lowest together. In HSE06's charge +4, +3 and +2 a neighbouring N has moved into the vacant site and left its own, which makes another defect. So a level between such a charge and another joins two different defects. A cell of twice the area moves HSE06's energy of charge +4 by +0.30 eV, so the values aren't converged to better than that.", "HSE06": 0.88, "HISS": 1.46, "TASK": 0.2, "r²SCAN": 0.21}, {"member": "6.0 Å into the Al₀.₂₅Ga₀.₇₅N from interface 1, the Ga face, (0001), of Al₀.₂₅Ga₀.₇₅N under Al₂O₃ (at Al83, which was bonded to four N)", "note": "In HSE06 these two charges are never the lowest together. In HSE06's charge +4, +3 and +2 a neighbouring N has moved into the vacant site and left its own, which makes another defect. So a level between such a charge and another joins two different defects. ", "HSE06": 0.91, "HISS": 1.64, "TASK": 0.21, "r²SCAN": 0.23}], "agreement": {"margin": 0.05, "HISS against HSE06": {"on_each_member's_sign": {"agree": 2, "disagree": 0}, "on_each_pair's_order": {"agree": 0, "disagree": 0, "too_close_to_tell": 1}, "mean_difference": 0.655, "mean_absolute_difference_as_percent_of_the_mean_size": 73.2, "mean_absolute_difference_in_changes_between_members_as_percent_of_their_mean_size": null}, "TASK against HSE06": {"on_each_member's_sign": {"agree": 2, "disagree": 0}, "on_each_pair's_order": {"agree": 0, "disagree": 0, "too_close_to_tell": 1}, "mean_difference": -0.69, "mean_absolute_difference_as_percent_of_the_mean_size": 77.1, "mean_absolute_difference_in_changes_between_members_as_percent_of_their_mean_size": null}, "r²SCAN against HSE06": {"on_each_member's_sign": {"agree": 2, "disagree": 0}, "on_each_pair's_order": {"agree": 0, "disagree": 0, "too_close_to_tell": 1}, "mean_difference": -0.675, "mean_absolute_difference_as_percent_of_the_mean_size": 75.4, "mean_absolute_difference_in_changes_between_members_as_percent_of_their_mean_size": null}}}, {"quantity": "the level 0/−1, in eV over the valence edge of Al₀.₂₅Ga₀.₇₅N", "methods_and_checks": ["Plane-wave PAW DFT, with waves that fade out about a cutoff of 510 eV and end at 561, the one k-point (¼, ¼, ¼) and 0.01 eV of Gaussian smearing. The meta-GGA r²SCAN and the screened hybrid HSE06 each relaxed all the atoms, at a fixed lattice. Each cell is a periodic stack of 200 to 350 atoms or so, and a charge's images are corrected for in a model of layered dielectrics. Each charge has the lowest form that a search found near that site with the charge kept at the defect. Where a level lies outside the stack's gap, one of its charges is only metastable, and may lie several eV over a form that gives its carrier to the bands. A layer's band edges are calculated apart, in the same functional on a k-mesh, and lined up by the potential at its inner atoms. They are the bulk material's, and lack a thin layer's confinement, though a monolayer's are those of the lone sheet. A crystal's have r²SCAN's shift from spin–orbit coupling, which nothing else has, and a glass's lie in the tails of its bands. Against 10 measured levels of dangling bonds at Si and SiC under SiO₂, HSE06 was 0.58 eV off on average (28% of the gap). That failed our check, as it did no better between like cases than predicting no change. On Si its +1/0 levels were on average 0.31 eV too low (28%), and its 0/−1 levels 0.13 eV too high (12%). On SiC those of a C adatom over a second-layer C, which may not be the measured centre, were 2.01 eV too high (62%). On the hollow site, which was tried afterwards, its +1/0 level was 0.43 eV too low (13%), and its 0/−1 level 0.92 eV too high (28%). Against 46 measured levels of main-group defects in bulk crystals, placed in the middle of such stacks' channels, HSE06 gave a value for 43, and was 0.13 eV off on average (7% of the gap). That missed our marks, but beat predicting no change between like cases. Against 24 measured levels of transition metals placed likewise, HSE06 was 0.18 eV off on average (13% of the gap). That passed our check. Against 9 measured levels in insulators, which are less surely assigned, HSE06 gave a value for 7, and was 0.54 eV off on average (8% of the insulator's calculated gap), mostly too low. That missed our marks, but beat predicting no change between like cases. Against 36 measured valence offsets at insulators, HSE06 was 0.73 eV off on average (36% of their size), mostly too low. That missed our marks, but beat predicting no change between like cases. HSE06's isotropic hyperfine couplings were a median of 22% from 9 measured ones. That missed our marks, but beat predicting no change between like cases. On Al₂O₃ on Al₀.₂₅Ga₀.₇₅N(0001): The disorder of so small a cell leaves a built-in field of about 0.6 V/nm in the film, in HSE06, which shifts its levels with depth. The Al₂O₃ has partly ordered, following the crystal, with its O in five planes, so it is no true glass, though its band edges are taken as the glass's."], "members": [{"member": "4.1 Å into the Al₀.₂₅Ga₀.₇₅N from interface 2, the N face, (000-1), of Al₀.₂₅Ga₀.₇₅N under Al₂O₃ (at Al47, which was bonded to four N)", "note": "In HSE06's charge +4, +3 and +2 a neighbouring N has moved into the vacant site and left its own, which makes another defect. So a level between such a charge and another joins two different defects. A cell of twice the area moves HSE06's energy of charge +4 by +0.30 eV, so the values aren't converged to better than that.", "HSE06": 1.49, "HISS": 1.92, "TASK": 0.96, "r²SCAN": 1.04}, {"member": "6.0 Å into the Al₀.₂₅Ga₀.₇₅N from interface 1, the Ga face, (0001), of Al₀.₂₅Ga₀.₇₅N under Al₂O₃ (at Al83, which was bonded to four N)", "note": "In HSE06's charge +4, +3 and +2 a neighbouring N has moved into the vacant site and left its own, which makes another defect. So a level between such a charge and another joins two different defects. ", "HSE06": 1.57, "HISS": 1.84, "TASK": 1.07, "r²SCAN": 1.12}], "agreement": {"margin": 0.05, "HISS against HSE06": {"on_each_member's_sign": {"agree": 2, "disagree": 0}, "on_each_pair's_order": {"agree": 0, "disagree": 1}, "mean_difference": 0.35, "mean_absolute_difference_as_percent_of_the_mean_size": 22.9, "mean_absolute_difference_in_changes_between_members_as_percent_of_their_mean_size": 200.0}, "TASK against HSE06": {"on_each_member's_sign": {"agree": 2, "disagree": 0}, "on_each_pair's_order": {"agree": 1, "disagree": 0}, "mean_difference": -0.515, "mean_absolute_difference_as_percent_of_the_mean_size": 33.7, "mean_absolute_difference_in_changes_between_members_as_percent_of_their_mean_size": 37.5}, "r²SCAN against HSE06": {"on_each_member's_sign": {"agree": 2, "disagree": 0}, "on_each_pair's_order": {"agree": 1, "disagree": 0}, "mean_difference": -0.45, "mean_absolute_difference_as_percent_of_the_mean_size": 29.4, "mean_absolute_difference_in_changes_between_members_as_percent_of_their_mean_size": 0.0}}}, {"quantity": "the level −1/−2, in eV over the valence edge of Al₀.₂₅Ga₀.₇₅N", "methods_and_checks": ["Plane-wave PAW DFT, with waves that fade out about a cutoff of 510 eV and end at 561, the one k-point (¼, ¼, ¼) and 0.01 eV of Gaussian smearing. The meta-GGA r²SCAN and the screened hybrid HSE06 each relaxed all the atoms, at a fixed lattice. Each cell is a periodic stack of 200 to 350 atoms or so, and a charge's images are corrected for in a model of layered dielectrics. Each charge has the lowest form that a search found near that site with the charge kept at the defect. Where a level lies outside the stack's gap, one of its charges is only metastable, and may lie several eV over a form that gives its carrier to the bands. A layer's band edges are calculated apart, in the same functional on a k-mesh, and lined up by the potential at its inner atoms. They are the bulk material's, and lack a thin layer's confinement, though a monolayer's are those of the lone sheet. A crystal's have r²SCAN's shift from spin–orbit coupling, which nothing else has, and a glass's lie in the tails of its bands. Against 10 measured levels of dangling bonds at Si and SiC under SiO₂, HSE06 was 0.58 eV off on average (28% of the gap). That failed our check, as it did no better between like cases than predicting no change. On Si its +1/0 levels were on average 0.31 eV too low (28%), and its 0/−1 levels 0.13 eV too high (12%). On SiC those of a C adatom over a second-layer C, which may not be the measured centre, were 2.01 eV too high (62%). On the hollow site, which was tried afterwards, its +1/0 level was 0.43 eV too low (13%), and its 0/−1 level 0.92 eV too high (28%). Against 46 measured levels of main-group defects in bulk crystals, placed in the middle of such stacks' channels, HSE06 gave a value for 43, and was 0.13 eV off on average (7% of the gap). That missed our marks, but beat predicting no change between like cases. Against 24 measured levels of transition metals placed likewise, HSE06 was 0.18 eV off on average (13% of the gap). That passed our check. Against 9 measured levels in insulators, which are less surely assigned, HSE06 gave a value for 7, and was 0.54 eV off on average (8% of the insulator's calculated gap), mostly too low. That missed our marks, but beat predicting no change between like cases. Against 36 measured valence offsets at insulators, HSE06 was 0.73 eV off on average (36% of their size), mostly too low. That missed our marks, but beat predicting no change between like cases. HSE06's isotropic hyperfine couplings were a median of 22% from 9 measured ones. That missed our marks, but beat predicting no change between like cases. On Al₂O₃ on Al₀.₂₅Ga₀.₇₅N(0001): The disorder of so small a cell leaves a built-in field of about 0.6 V/nm in the film, in HSE06, which shifts its levels with depth. The Al₂O₃ has partly ordered, following the crystal, with its O in five planes, so it is no true glass, though its band edges are taken as the glass's."], "members": [{"member": "4.1 Å into the Al₀.₂₅Ga₀.₇₅N from interface 2, the N face, (000-1), of Al₀.₂₅Ga₀.₇₅N under Al₂O₃ (at Al47, which was bonded to four N)", "note": "In HSE06's charge +4, +3 and +2 a neighbouring N has moved into the vacant site and left its own, which makes another defect. So a level between such a charge and another joins two different defects. A cell of twice the area moves HSE06's energy of charge +4 by +0.30 eV, so the values aren't converged to better than that.", "HSE06": 1.99, "HISS": 2.45, "TASK": 1.47, "r²SCAN": 1.51}, {"member": "6.0 Å into the Al₀.₂₅Ga₀.₇₅N from interface 1, the Ga face, (0001), of Al₀.₂₅Ga₀.₇₅N under Al₂O₃ (at Al83, which was bonded to four N)", "note": "In HSE06's charge +4, +3 and +2 a neighbouring N has moved into the vacant site and left its own, which makes another defect. So a level between such a charge and another joins two different defects. ", "HSE06": 2.04, "HISS": 2.51, "TASK": 1.53, "r²SCAN": 1.56}], "agreement": {"margin": 0.05, "HISS against HSE06": {"on_each_member's_sign": {"agree": 2, "disagree": 0}, "on_each_pair's_order": {"agree": 0, "disagree": 0, "too_close_to_tell": 1}, "mean_difference": 0.465, "mean_absolute_difference_as_percent_of_the_mean_size": 23.1, "mean_absolute_difference_in_changes_between_members_as_percent_of_their_mean_size": 20.0}, "TASK against HSE06": {"on_each_member's_sign": {"agree": 2, "disagree": 0}, "on_each_pair's_order": {"agree": 0, "disagree": 0, "too_close_to_tell": 1}, "mean_difference": -0.515, "mean_absolute_difference_as_percent_of_the_mean_size": 25.6, "mean_absolute_difference_in_changes_between_members_as_percent_of_their_mean_size": 20.0}, "r²SCAN against HSE06": {"on_each_member's_sign": {"agree": 2, "disagree": 0}, "on_each_pair's_order": {"agree": 0, "disagree": 0, "too_close_to_tell": 1}, "mean_difference": -0.48, "mean_absolute_difference_as_percent_of_the_mean_size": 23.8, "mean_absolute_difference_in_changes_between_members_as_percent_of_their_mean_size": 0.0}}}, {"quantity": "the level −2/−3, in eV over the valence edge of Al₀.₂₅Ga₀.₇₅N", "methods_and_checks": ["Plane-wave PAW DFT, with waves that fade out about a cutoff of 510 eV and end at 561, the one k-point (¼, ¼, ¼) and 0.01 eV of Gaussian smearing. The meta-GGA r²SCAN and the screened hybrid HSE06 each relaxed all the atoms, at a fixed lattice. Each cell is a periodic stack of 200 to 350 atoms or so, and a charge's images are corrected for in a model of layered dielectrics. Each charge has the lowest form that a search found near that site with the charge kept at the defect. Where a level lies outside the stack's gap, one of its charges is only metastable, and may lie several eV over a form that gives its carrier to the bands. A layer's band edges are calculated apart, in the same functional on a k-mesh, and lined up by the potential at its inner atoms. They are the bulk material's, and lack a thin layer's confinement, though a monolayer's are those of the lone sheet. A crystal's have r²SCAN's shift from spin–orbit coupling, which nothing else has, and a glass's lie in the tails of its bands. Against 10 measured levels of dangling bonds at Si and SiC under SiO₂, HSE06 was 0.58 eV off on average (28% of the gap). That failed our check, as it did no better between like cases than predicting no change. On Si its +1/0 levels were on average 0.31 eV too low (28%), and its 0/−1 levels 0.13 eV too high (12%). On SiC those of a C adatom over a second-layer C, which may not be the measured centre, were 2.01 eV too high (62%). On the hollow site, which was tried afterwards, its +1/0 level was 0.43 eV too low (13%), and its 0/−1 level 0.92 eV too high (28%). Against 46 measured levels of main-group defects in bulk crystals, placed in the middle of such stacks' channels, HSE06 gave a value for 43, and was 0.13 eV off on average (7% of the gap). That missed our marks, but beat predicting no change between like cases. Against 24 measured levels of transition metals placed likewise, HSE06 was 0.18 eV off on average (13% of the gap). That passed our check. Against 9 measured levels in insulators, which are less surely assigned, HSE06 gave a value for 7, and was 0.54 eV off on average (8% of the insulator's calculated gap), mostly too low. That missed our marks, but beat predicting no change between like cases. Against 36 measured valence offsets at insulators, HSE06 was 0.73 eV off on average (36% of their size), mostly too low. That missed our marks, but beat predicting no change between like cases. HSE06's isotropic hyperfine couplings were a median of 22% from 9 measured ones. That missed our marks, but beat predicting no change between like cases. On Al₂O₃ on Al₀.₂₅Ga₀.₇₅N(0001): The disorder of so small a cell leaves a built-in field of about 0.6 V/nm in the film, in HSE06, which shifts its levels with depth. The Al₂O₃ has partly ordered, following the crystal, with its O in five planes, so it is no true glass, though its band edges are taken as the glass's."], "members": [{"member": "4.1 Å into the Al₀.₂₅Ga₀.₇₅N from interface 2, the N face, (000-1), of Al₀.₂₅Ga₀.₇₅N under Al₂O₃ (at Al47, which was bonded to four N)", "note": "In HSE06's charge +4, +3 and +2 a neighbouring N has moved into the vacant site and left its own, which makes another defect. So a level between such a charge and another joins two different defects. A cell of twice the area moves HSE06's energy of charge +4 by +0.30 eV, so the values aren't converged to better than that.", "HSE06": 2.41, "HISS": 2.89, "TASK": 1.93, "r²SCAN": 1.94}, {"member": "6.0 Å into the Al₀.₂₅Ga₀.₇₅N from interface 1, the Ga face, (0001), of Al₀.₂₅Ga₀.₇₅N under Al₂O₃ (at Al83, which was bonded to four N)", "note": "In HSE06's charge +4, +3 and +2 a neighbouring N has moved into the vacant site and left its own, which makes another defect. So a level between such a charge and another joins two different defects. ", "HSE06": 2.47, "HISS": 2.96, "TASK": 1.98, "r²SCAN": 1.99}], "agreement": {"margin": 0.05, "HISS against HSE06": {"on_each_member's_sign": {"agree": 2, "disagree": 0}, "on_each_pair's_order": {"agree": 1, "disagree": 0}, "mean_difference": 0.485, "mean_absolute_difference_as_percent_of_the_mean_size": 19.9, "mean_absolute_difference_in_changes_between_members_as_percent_of_their_mean_size": 16.7}, "TASK against HSE06": {"on_each_member's_sign": {"agree": 2, "disagree": 0}, "on_each_pair's_order": {"agree": 0, "disagree": 0, "too_close_to_tell": 1}, "mean_difference": -0.485, "mean_absolute_difference_as_percent_of_the_mean_size": 19.9, "mean_absolute_difference_in_changes_between_members_as_percent_of_their_mean_size": 16.7}, "r²SCAN against HSE06": {"on_each_member's_sign": {"agree": 2, "disagree": 0}, "on_each_pair's_order": {"agree": 0, "disagree": 0, "too_close_to_tell": 1}, "mean_difference": -0.475, "mean_absolute_difference_as_percent_of_the_mean_size": 19.5, "mean_absolute_difference_in_changes_between_members_as_percent_of_their_mean_size": 16.7}}}, {"quantity": "the formation energy of charge +4, in eV, with atoms exchanged with their elements and the Fermi level at the valence edge of Al₀.₂₅Ga₀.₇₅N", "methods_and_checks": ["Plane-wave PAW DFT, with waves that fade out about a cutoff of 510 eV and end at 561, the one k-point (¼, ¼, ¼) and 0.01 eV of Gaussian smearing. The meta-GGA r²SCAN and the screened hybrid HSE06 each relaxed all the atoms, at a fixed lattice. Each cell is a periodic stack of 200 to 350 atoms or so, and a charge's images are corrected for in a model of layered dielectrics. Each charge has the lowest form that a search found near that site with the charge kept at the defect. Where a level lies outside the stack's gap, one of its charges is only metastable, and may lie several eV over a form that gives its carrier to the bands. A layer's band edges are calculated apart, in the same functional on a k-mesh, and lined up by the potential at its inner atoms. They are the bulk material's, and lack a thin layer's confinement, though a monolayer's are those of the lone sheet. A crystal's have r²SCAN's shift from spin–orbit coupling, which nothing else has, and a glass's lie in the tails of its bands. Against 10 measured levels of dangling bonds at Si and SiC under SiO₂, HSE06 was 0.58 eV off on average (28% of the gap). That failed our check, as it did no better between like cases than predicting no change. On Si its +1/0 levels were on average 0.31 eV too low (28%), and its 0/−1 levels 0.13 eV too high (12%). On SiC those of a C adatom over a second-layer C, which may not be the measured centre, were 2.01 eV too high (62%). On the hollow site, which was tried afterwards, its +1/0 level was 0.43 eV too low (13%), and its 0/−1 level 0.92 eV too high (28%). Against 46 measured levels of main-group defects in bulk crystals, placed in the middle of such stacks' channels, HSE06 gave a value for 43, and was 0.13 eV off on average (7% of the gap). That missed our marks, but beat predicting no change between like cases. Against 24 measured levels of transition metals placed likewise, HSE06 was 0.18 eV off on average (13% of the gap). That passed our check. Against 9 measured levels in insulators, which are less surely assigned, HSE06 gave a value for 7, and was 0.54 eV off on average (8% of the insulator's calculated gap), mostly too low. That missed our marks, but beat predicting no change between like cases. Against 36 measured valence offsets at insulators, HSE06 was 0.73 eV off on average (36% of their size), mostly too low. That missed our marks, but beat predicting no change between like cases. HSE06's isotropic hyperfine couplings were a median of 22% from 9 measured ones. That missed our marks, but beat predicting no change between like cases. On Al₂O₃ on Al₀.₂₅Ga₀.₇₅N(0001): The disorder of so small a cell leaves a built-in field of about 0.6 V/nm in the film, in HSE06, which shifts its levels with depth. The Al₂O₃ has partly ordered, following the crystal, with its O in five planes, so it is no true glass, though its band edges are taken as the glass's."], "members": [{"member": "4.1 Å into the Al₀.₂₅Ga₀.₇₅N from interface 2, the N face, (000-1), of Al₀.₂₅Ga₀.₇₅N under Al₂O₃ (at Al47, which was bonded to four N)", "note": "In HSE06's charge +4, +3 and +2 a neighbouring N has moved into the vacant site and left its own, which makes another defect. So a level between such a charge and another joins two different defects. A cell of twice the area moves HSE06's energy of charge +4 by +0.30 eV, so the values aren't converged to better than that.", "HSE06": 6.39, "HISS": 5.4, "r²SCAN": 8.83}, {"member": "6.0 Å into the Al₀.₂₅Ga₀.₇₅N from interface 1, the Ga face, (0001), of Al₀.₂₅Ga₀.₇₅N under Al₂O₃ (at Al83, which was bonded to four N)", "note": "In HSE06's charge +4, +3 and +2 a neighbouring N has moved into the vacant site and left its own, which makes another defect. So a level between such a charge and another joins two different defects. ", "HSE06": 6.32, "HISS": 5.43, "r²SCAN": 8.72}], "agreement": {"margin": 0.05, "all methods": {"on_each_member's_sign": {"agree": 2, "disagree": 0}, "on_each_pair's_order": {"agree": 0, "disagree": 0, "too_close_to_tell": 1}}, "HISS against HSE06": {"on_each_member's_sign": {"agree": 2, "disagree": 0}, "on_each_pair's_order": {"agree": 0, "disagree": 0, "too_close_to_tell": 1}, "mean_difference": -0.94, "mean_absolute_difference_as_percent_of_the_mean_size": 14.8, "mean_absolute_difference_in_changes_between_members_as_percent_of_their_mean_size": 142.9}, "r²SCAN against HSE06": {"on_each_member's_sign": {"agree": 2, "disagree": 0}, "on_each_pair's_order": {"agree": 1, "disagree": 0}, "mean_difference": 2.42, "mean_absolute_difference_as_percent_of_the_mean_size": 38.1, "mean_absolute_difference_in_changes_between_members_as_percent_of_their_mean_size": 57.1}}}, {"quantity": "the formation energy of charge +3, in eV, with atoms exchanged with their elements and the Fermi level at the valence edge of Al₀.₂₅Ga₀.₇₅N", "methods_and_checks": ["Plane-wave PAW DFT, with waves that fade out about a cutoff of 510 eV and end at 561, the one k-point (¼, ¼, ¼) and 0.01 eV of Gaussian smearing. The meta-GGA r²SCAN and the screened hybrid HSE06 each relaxed all the atoms, at a fixed lattice. Each cell is a periodic stack of 200 to 350 atoms or so, and a charge's images are corrected for in a model of layered dielectrics. Each charge has the lowest form that a search found near that site with the charge kept at the defect. Where a level lies outside the stack's gap, one of its charges is only metastable, and may lie several eV over a form that gives its carrier to the bands. A layer's band edges are calculated apart, in the same functional on a k-mesh, and lined up by the potential at its inner atoms. They are the bulk material's, and lack a thin layer's confinement, though a monolayer's are those of the lone sheet. A crystal's have r²SCAN's shift from spin–orbit coupling, which nothing else has, and a glass's lie in the tails of its bands. Against 10 measured levels of dangling bonds at Si and SiC under SiO₂, HSE06 was 0.58 eV off on average (28% of the gap). That failed our check, as it did no better between like cases than predicting no change. On Si its +1/0 levels were on average 0.31 eV too low (28%), and its 0/−1 levels 0.13 eV too high (12%). On SiC those of a C adatom over a second-layer C, which may not be the measured centre, were 2.01 eV too high (62%). On the hollow site, which was tried afterwards, its +1/0 level was 0.43 eV too low (13%), and its 0/−1 level 0.92 eV too high (28%). Against 46 measured levels of main-group defects in bulk crystals, placed in the middle of such stacks' channels, HSE06 gave a value for 43, and was 0.13 eV off on average (7% of the gap). That missed our marks, but beat predicting no change between like cases. Against 24 measured levels of transition metals placed likewise, HSE06 was 0.18 eV off on average (13% of the gap). That passed our check. Against 9 measured levels in insulators, which are less surely assigned, HSE06 gave a value for 7, and was 0.54 eV off on average (8% of the insulator's calculated gap), mostly too low. That missed our marks, but beat predicting no change between like cases. Against 36 measured valence offsets at insulators, HSE06 was 0.73 eV off on average (36% of their size), mostly too low. That missed our marks, but beat predicting no change between like cases. HSE06's isotropic hyperfine couplings were a median of 22% from 9 measured ones. That missed our marks, but beat predicting no change between like cases. On Al₂O₃ on Al₀.₂₅Ga₀.₇₅N(0001): The disorder of so small a cell leaves a built-in field of about 0.6 V/nm in the film, in HSE06, which shifts its levels with depth. The Al₂O₃ has partly ordered, following the crystal, with its O in five planes, so it is no true glass, though its band edges are taken as the glass's."], "members": [{"member": "4.1 Å into the Al₀.₂₅Ga₀.₇₅N from interface 2, the N face, (000-1), of Al₀.₂₅Ga₀.₇₅N under Al₂O₃ (at Al47, which was bonded to four N)", "note": "In HSE06's charge +4, +3 and +2 a neighbouring N has moved into the vacant site and left its own, which makes another defect. So a level between such a charge and another joins two different defects. A cell of twice the area moves HSE06's energy of charge +4 by +0.30 eV, so the values aren't converged to better than that.", "HSE06": 6.65, "HISS": 6.24, "r²SCAN": 8.56}, {"member": "6.0 Å into the Al₀.₂₅Ga₀.₇₅N from interface 1, the Ga face, (0001), of Al₀.₂₅Ga₀.₇₅N under Al₂O₃ (at Al83, which was bonded to four N)", "note": "In HSE06's charge +4, +3 and +2 a neighbouring N has moved into the vacant site and left its own, which makes another defect. So a level between such a charge and another joins two different defects. ", "HSE06": 6.48, "HISS": 6.04, "r²SCAN": 8.37}], "agreement": {"margin": 0.05, "all methods": {"on_each_member's_sign": {"agree": 2, "disagree": 0}, "on_each_pair's_order": {"agree": 1, "disagree": 0}}, "HISS against HSE06": {"on_each_member's_sign": {"agree": 2, "disagree": 0}, "on_each_pair's_order": {"agree": 1, "disagree": 0}, "mean_difference": -0.425, "mean_absolute_difference_as_percent_of_the_mean_size": 6.5, "mean_absolute_difference_in_changes_between_members_as_percent_of_their_mean_size": 17.6}, "r²SCAN against HSE06": {"on_each_member's_sign": {"agree": 2, "disagree": 0}, "on_each_pair's_order": {"agree": 1, "disagree": 0}, "mean_difference": 1.9, "mean_absolute_difference_as_percent_of_the_mean_size": 28.9, "mean_absolute_difference_in_changes_between_members_as_percent_of_their_mean_size": 11.8}}}, {"quantity": "the formation energy of charge +2, in eV, with atoms exchanged with their elements and the Fermi level at the valence edge of Al₀.₂₅Ga₀.₇₅N", "methods_and_checks": ["Plane-wave PAW DFT, with waves that fade out about a cutoff of 510 eV and end at 561, the one k-point (¼, ¼, ¼) and 0.01 eV of Gaussian smearing. The meta-GGA r²SCAN and the screened hybrid HSE06 each relaxed all the atoms, at a fixed lattice. Each cell is a periodic stack of 200 to 350 atoms or so, and a charge's images are corrected for in a model of layered dielectrics. Each charge has the lowest form that a search found near that site with the charge kept at the defect. Where a level lies outside the stack's gap, one of its charges is only metastable, and may lie several eV over a form that gives its carrier to the bands. A layer's band edges are calculated apart, in the same functional on a k-mesh, and lined up by the potential at its inner atoms. They are the bulk material's, and lack a thin layer's confinement, though a monolayer's are those of the lone sheet. A crystal's have r²SCAN's shift from spin–orbit coupling, which nothing else has, and a glass's lie in the tails of its bands. Against 10 measured levels of dangling bonds at Si and SiC under SiO₂, HSE06 was 0.58 eV off on average (28% of the gap). That failed our check, as it did no better between like cases than predicting no change. On Si its +1/0 levels were on average 0.31 eV too low (28%), and its 0/−1 levels 0.13 eV too high (12%). On SiC those of a C adatom over a second-layer C, which may not be the measured centre, were 2.01 eV too high (62%). On the hollow site, which was tried afterwards, its +1/0 level was 0.43 eV too low (13%), and its 0/−1 level 0.92 eV too high (28%). Against 46 measured levels of main-group defects in bulk crystals, placed in the middle of such stacks' channels, HSE06 gave a value for 43, and was 0.13 eV off on average (7% of the gap). That missed our marks, but beat predicting no change between like cases. Against 24 measured levels of transition metals placed likewise, HSE06 was 0.18 eV off on average (13% of the gap). That passed our check. Against 9 measured levels in insulators, which are less surely assigned, HSE06 gave a value for 7, and was 0.54 eV off on average (8% of the insulator's calculated gap), mostly too low. That missed our marks, but beat predicting no change between like cases. Against 36 measured valence offsets at insulators, HSE06 was 0.73 eV off on average (36% of their size), mostly too low. That missed our marks, but beat predicting no change between like cases. HSE06's isotropic hyperfine couplings were a median of 22% from 9 measured ones. That missed our marks, but beat predicting no change between like cases. On Al₂O₃ on Al₀.₂₅Ga₀.₇₅N(0001): The disorder of so small a cell leaves a built-in field of about 0.6 V/nm in the film, in HSE06, which shifts its levels with depth. The Al₂O₃ has partly ordered, following the crystal, with its O in five planes, so it is no true glass, though its band edges are taken as the glass's."], "members": [{"member": "4.1 Å into the Al₀.₂₅Ga₀.₇₅N from interface 2, the N face, (000-1), of Al₀.₂₅Ga₀.₇₅N under Al₂O₃ (at Al47, which was bonded to four N)", "note": "In HSE06's charge +4, +3 and +2 a neighbouring N has moved into the vacant site and left its own, which makes another defect. So a level between such a charge and another joins two different defects. A cell of twice the area moves HSE06's energy of charge +4 by +0.30 eV, so the values aren't converged to better than that.", "HSE06": 7.74, "HISS": 7.65, "r²SCAN": 9.06}, {"member": "6.0 Å into the Al₀.₂₅Ga₀.₇₅N from interface 1, the Ga face, (0001), of Al₀.₂₅Ga₀.₇₅N under Al₂O₃ (at Al83, which was bonded to four N)", "note": "In HSE06's charge +4, +3 and +2 a neighbouring N has moved into the vacant site and left its own, which makes another defect. So a level between such a charge and another joins two different defects. ", "HSE06": 7.61, "HISS": 7.49, "r²SCAN": 8.9}], "agreement": {"margin": 0.05, "all methods": {"on_each_member's_sign": {"agree": 2, "disagree": 0}, "on_each_pair's_order": {"agree": 1, "disagree": 0}}, "HISS against HSE06": {"on_each_member's_sign": {"agree": 2, "disagree": 0}, "on_each_pair's_order": {"agree": 1, "disagree": 0}, "mean_difference": -0.105, "mean_absolute_difference_as_percent_of_the_mean_size": 1.4, "mean_absolute_difference_in_changes_between_members_as_percent_of_their_mean_size": 23.1}, "r²SCAN against HSE06": {"on_each_member's_sign": {"agree": 2, "disagree": 0}, "on_each_pair's_order": {"agree": 1, "disagree": 0}, "mean_difference": 1.31, "mean_absolute_difference_as_percent_of_the_mean_size": 17.0, "mean_absolute_difference_in_changes_between_members_as_percent_of_their_mean_size": 23.1}}}, {"quantity": "the formation energy of charge +1, in eV, with atoms exchanged with their elements and the Fermi level at the valence edge of Al₀.₂₅Ga₀.₇₅N", "methods_and_checks": ["Plane-wave PAW DFT, with waves that fade out about a cutoff of 510 eV and end at 561, the one k-point (¼, ¼, ¼) and 0.01 eV of Gaussian smearing. The meta-GGA r²SCAN and the screened hybrid HSE06 each relaxed all the atoms, at a fixed lattice. Each cell is a periodic stack of 200 to 350 atoms or so, and a charge's images are corrected for in a model of layered dielectrics. Each charge has the lowest form that a search found near that site with the charge kept at the defect. Where a level lies outside the stack's gap, one of its charges is only metastable, and may lie several eV over a form that gives its carrier to the bands. A layer's band edges are calculated apart, in the same functional on a k-mesh, and lined up by the potential at its inner atoms. They are the bulk material's, and lack a thin layer's confinement, though a monolayer's are those of the lone sheet. A crystal's have r²SCAN's shift from spin–orbit coupling, which nothing else has, and a glass's lie in the tails of its bands. Against 10 measured levels of dangling bonds at Si and SiC under SiO₂, HSE06 was 0.58 eV off on average (28% of the gap). That failed our check, as it did no better between like cases than predicting no change. On Si its +1/0 levels were on average 0.31 eV too low (28%), and its 0/−1 levels 0.13 eV too high (12%). On SiC those of a C adatom over a second-layer C, which may not be the measured centre, were 2.01 eV too high (62%). On the hollow site, which was tried afterwards, its +1/0 level was 0.43 eV too low (13%), and its 0/−1 level 0.92 eV too high (28%). Against 46 measured levels of main-group defects in bulk crystals, placed in the middle of such stacks' channels, HSE06 gave a value for 43, and was 0.13 eV off on average (7% of the gap). That missed our marks, but beat predicting no change between like cases. Against 24 measured levels of transition metals placed likewise, HSE06 was 0.18 eV off on average (13% of the gap). That passed our check. Against 9 measured levels in insulators, which are less surely assigned, HSE06 gave a value for 7, and was 0.54 eV off on average (8% of the insulator's calculated gap), mostly too low. That missed our marks, but beat predicting no change between like cases. Against 36 measured valence offsets at insulators, HSE06 was 0.73 eV off on average (36% of their size), mostly too low. That missed our marks, but beat predicting no change between like cases. HSE06's isotropic hyperfine couplings were a median of 22% from 9 measured ones. That missed our marks, but beat predicting no change between like cases. On Al₂O₃ on Al₀.₂₅Ga₀.₇₅N(0001): The disorder of so small a cell leaves a built-in field of about 0.6 V/nm in the film, in HSE06, which shifts its levels with depth. The Al₂O₃ has partly ordered, following the crystal, with its O in five planes, so it is no true glass, though its band edges are taken as the glass's."], "members": [{"member": "4.1 Å into the Al₀.₂₅Ga₀.₇₅N from interface 2, the N face, (000-1), of Al₀.₂₅Ga₀.₇₅N under Al₂O₃ (at Al47, which was bonded to four N)", "note": "In HSE06's charge +4, +3 and +2 a neighbouring N has moved into the vacant site and left its own, which makes another defect. So a level between such a charge and another joins two different defects. A cell of twice the area moves HSE06's energy of charge +4 by +0.30 eV, so the values aren't converged to better than that.", "HSE06": 8.79, "HISS": 8.43, "r²SCAN": 9.13}, {"member": "6.0 Å into the Al₀.₂₅Ga₀.₇₅N from interface 1, the Ga face, (0001), of Al₀.₂₅Ga₀.₇₅N under Al₂O₃ (at Al83, which was bonded to four N)", "note": "In HSE06's charge +4, +3 and +2 a neighbouring N has moved into the vacant site and left its own, which makes another defect. So a level between such a charge and another joins two different defects. ", "HSE06": 8.85, "HISS": 8.51, "r²SCAN": 9.18}], "agreement": {"margin": 0.05, "all methods": {"on_each_member's_sign": {"agree": 2, "disagree": 0}, "on_each_pair's_order": {"agree": 0, "disagree": 0, "too_close_to_tell": 1}}, "HISS against HSE06": {"on_each_member's_sign": {"agree": 2, "disagree": 0}, "on_each_pair's_order": {"agree": 1, "disagree": 0}, "mean_difference": -0.35, "mean_absolute_difference_as_percent_of_the_mean_size": 4.0, "mean_absolute_difference_in_changes_between_members_as_percent_of_their_mean_size": 33.3}, "r²SCAN against HSE06": {"on_each_member's_sign": {"agree": 2, "disagree": 0}, "on_each_pair's_order": {"agree": 0, "disagree": 0, "too_close_to_tell": 1}, "mean_difference": 0.335, "mean_absolute_difference_as_percent_of_the_mean_size": 3.8, "mean_absolute_difference_in_changes_between_members_as_percent_of_their_mean_size": 16.7}}}, {"quantity": "the formation energy of charge 0, in eV, with atoms exchanged with their elements", "methods_and_checks": ["Plane-wave PAW DFT, with waves that fade out about a cutoff of 510 eV and end at 561, the one k-point (¼, ¼, ¼) and 0.01 eV of Gaussian smearing. The meta-GGA r²SCAN and the screened hybrid HSE06 each relaxed all the atoms, at a fixed lattice. Each cell is a periodic stack of 200 to 350 atoms or so, and a charge's images are corrected for in a model of layered dielectrics. Each charge has the lowest form that a search found near that site with the charge kept at the defect. Where a level lies outside the stack's gap, one of its charges is only metastable, and may lie several eV over a form that gives its carrier to the bands. A layer's band edges are calculated apart, in the same functional on a k-mesh, and lined up by the potential at its inner atoms. They are the bulk material's, and lack a thin layer's confinement, though a monolayer's are those of the lone sheet. A crystal's have r²SCAN's shift from spin–orbit coupling, which nothing else has, and a glass's lie in the tails of its bands. Against 10 measured levels of dangling bonds at Si and SiC under SiO₂, HSE06 was 0.58 eV off on average (28% of the gap). That failed our check, as it did no better between like cases than predicting no change. On Si its +1/0 levels were on average 0.31 eV too low (28%), and its 0/−1 levels 0.13 eV too high (12%). On SiC those of a C adatom over a second-layer C, which may not be the measured centre, were 2.01 eV too high (62%). On the hollow site, which was tried afterwards, its +1/0 level was 0.43 eV too low (13%), and its 0/−1 level 0.92 eV too high (28%). Against 46 measured levels of main-group defects in bulk crystals, placed in the middle of such stacks' channels, HSE06 gave a value for 43, and was 0.13 eV off on average (7% of the gap). That missed our marks, but beat predicting no change between like cases. Against 24 measured levels of transition metals placed likewise, HSE06 was 0.18 eV off on average (13% of the gap). That passed our check. Against 9 measured levels in insulators, which are less surely assigned, HSE06 gave a value for 7, and was 0.54 eV off on average (8% of the insulator's calculated gap), mostly too low. That missed our marks, but beat predicting no change between like cases. Against 36 measured valence offsets at insulators, HSE06 was 0.73 eV off on average (36% of their size), mostly too low. That missed our marks, but beat predicting no change between like cases. HSE06's isotropic hyperfine couplings were a median of 22% from 9 measured ones. That missed our marks, but beat predicting no change between like cases. On Al₂O₃ on Al₀.₂₅Ga₀.₇₅N(0001): The disorder of so small a cell leaves a built-in field of about 0.6 V/nm in the film, in HSE06, which shifts its levels with depth. The Al₂O₃ has partly ordered, following the crystal, with its O in five planes, so it is no true glass, though its band edges are taken as the glass's."], "members": [{"member": "4.1 Å into the Al₀.₂₅Ga₀.₇₅N from interface 2, the N face, (000-1), of Al₀.₂₅Ga₀.₇₅N under Al₂O₃ (at Al47, which was bonded to four N)", "note": "In HSE06's charge +4, +3 and +2 a neighbouring N has moved into the vacant site and left its own, which makes another defect. So a level between such a charge and another joins two different defects. A cell of twice the area moves HSE06's energy of charge +4 by +0.30 eV, so the values aren't converged to better than that.", "HSE06": 9.67, "HISS": 9.89, "r²SCAN": 9.34}, {"member": "6.0 Å into the Al₀.₂₅Ga₀.₇₅N from interface 1, the Ga face, (0001), of Al₀.₂₅Ga₀.₇₅N under Al₂O₃ (at Al83, which was bonded to four N)", "note": "In HSE06's charge +4, +3 and +2 a neighbouring N has moved into the vacant site and left its own, which makes another defect. So a level between such a charge and another joins two different defects. ", "HSE06": 9.76, "HISS": 10.15, "r²SCAN": 9.41}], "agreement": {"margin": 0.05, "all methods": {"on_each_member's_sign": {"agree": 2, "disagree": 0}, "on_each_pair's_order": {"agree": 1, "disagree": 0}}, "HISS against HSE06": {"on_each_member's_sign": {"agree": 2, "disagree": 0}, "on_each_pair's_order": {"agree": 1, "disagree": 0}, "mean_difference": 0.305, "mean_absolute_difference_as_percent_of_the_mean_size": 3.1, "mean_absolute_difference_in_changes_between_members_as_percent_of_their_mean_size": 188.9}, "r²SCAN against HSE06": {"on_each_member's_sign": {"agree": 2, "disagree": 0}, "on_each_pair's_order": {"agree": 1, "disagree": 0}, "mean_difference": -0.34, "mean_absolute_difference_as_percent_of_the_mean_size": 3.5, "mean_absolute_difference_in_changes_between_members_as_percent_of_their_mean_size": 22.2}}}, {"quantity": "the formation energy of charge −1, in eV, with atoms exchanged with their elements and the Fermi level at the valence edge of Al₀.₂₅Ga₀.₇₅N", "methods_and_checks": ["Plane-wave PAW DFT, with waves that fade out about a cutoff of 510 eV and end at 561, the one k-point (¼, ¼, ¼) and 0.01 eV of Gaussian smearing. The meta-GGA r²SCAN and the screened hybrid HSE06 each relaxed all the atoms, at a fixed lattice. Each cell is a periodic stack of 200 to 350 atoms or so, and a charge's images are corrected for in a model of layered dielectrics. Each charge has the lowest form that a search found near that site with the charge kept at the defect. Where a level lies outside the stack's gap, one of its charges is only metastable, and may lie several eV over a form that gives its carrier to the bands. A layer's band edges are calculated apart, in the same functional on a k-mesh, and lined up by the potential at its inner atoms. They are the bulk material's, and lack a thin layer's confinement, though a monolayer's are those of the lone sheet. A crystal's have r²SCAN's shift from spin–orbit coupling, which nothing else has, and a glass's lie in the tails of its bands. Against 10 measured levels of dangling bonds at Si and SiC under SiO₂, HSE06 was 0.58 eV off on average (28% of the gap). That failed our check, as it did no better between like cases than predicting no change. On Si its +1/0 levels were on average 0.31 eV too low (28%), and its 0/−1 levels 0.13 eV too high (12%). On SiC those of a C adatom over a second-layer C, which may not be the measured centre, were 2.01 eV too high (62%). On the hollow site, which was tried afterwards, its +1/0 level was 0.43 eV too low (13%), and its 0/−1 level 0.92 eV too high (28%). Against 46 measured levels of main-group defects in bulk crystals, placed in the middle of such stacks' channels, HSE06 gave a value for 43, and was 0.13 eV off on average (7% of the gap). That missed our marks, but beat predicting no change between like cases. Against 24 measured levels of transition metals placed likewise, HSE06 was 0.18 eV off on average (13% of the gap). That passed our check. Against 9 measured levels in insulators, which are less surely assigned, HSE06 gave a value for 7, and was 0.54 eV off on average (8% of the insulator's calculated gap), mostly too low. That missed our marks, but beat predicting no change between like cases. Against 36 measured valence offsets at insulators, HSE06 was 0.73 eV off on average (36% of their size), mostly too low. That missed our marks, but beat predicting no change between like cases. HSE06's isotropic hyperfine couplings were a median of 22% from 9 measured ones. That missed our marks, but beat predicting no change between like cases. On Al₂O₃ on Al₀.₂₅Ga₀.₇₅N(0001): The disorder of so small a cell leaves a built-in field of about 0.6 V/nm in the film, in HSE06, which shifts its levels with depth. The Al₂O₃ has partly ordered, following the crystal, with its O in five planes, so it is no true glass, though its band edges are taken as the glass's."], "members": [{"member": "4.1 Å into the Al₀.₂₅Ga₀.₇₅N from interface 2, the N face, (000-1), of Al₀.₂₅Ga₀.₇₅N under Al₂O₃ (at Al47, which was bonded to four N)", "note": "In HSE06's charge +4, +3 and +2 a neighbouring N has moved into the vacant site and left its own, which makes another defect. So a level between such a charge and another joins two different defects. A cell of twice the area moves HSE06's energy of charge +4 by +0.30 eV, so the values aren't converged to better than that.", "HSE06": 11.16, "HISS": 11.8, "r²SCAN": 10.38}, {"member": "6.0 Å into the Al₀.₂₅Ga₀.₇₅N from interface 1, the Ga face, (0001), of Al₀.₂₅Ga₀.₇₅N under Al₂O₃ (at Al83, which was bonded to four N)", "note": "In HSE06's charge +4, +3 and +2 a neighbouring N has moved into the vacant site and left its own, which makes another defect. So a level between such a charge and another joins two different defects. ", "HSE06": 11.33, "HISS": 11.99, "r²SCAN": 10.52}], "agreement": {"margin": 0.05, "all methods": {"on_each_member's_sign": {"agree": 2, "disagree": 0}, "on_each_pair's_order": {"agree": 1, "disagree": 0}}, "HISS against HSE06": {"on_each_member's_sign": {"agree": 2, "disagree": 0}, "on_each_pair's_order": {"agree": 1, "disagree": 0}, "mean_difference": 0.65, "mean_absolute_difference_as_percent_of_the_mean_size": 5.8, "mean_absolute_difference_in_changes_between_members_as_percent_of_their_mean_size": 11.8}, "r²SCAN against HSE06": {"on_each_member's_sign": {"agree": 2, "disagree": 0}, "on_each_pair's_order": {"agree": 1, "disagree": 0}, "mean_difference": -0.795, "mean_absolute_difference_as_percent_of_the_mean_size": 7.1, "mean_absolute_difference_in_changes_between_members_as_percent_of_their_mean_size": 17.6}}}, {"quantity": "the formation energy of charge −2, in eV, with atoms exchanged with their elements and the Fermi level at the valence edge of Al₀.₂₅Ga₀.₇₅N", "methods_and_checks": ["Plane-wave PAW DFT, with waves that fade out about a cutoff of 510 eV and end at 561, the one k-point (¼, ¼, ¼) and 0.01 eV of Gaussian smearing. The meta-GGA r²SCAN and the screened hybrid HSE06 each relaxed all the atoms, at a fixed lattice. Each cell is a periodic stack of 200 to 350 atoms or so, and a charge's images are corrected for in a model of layered dielectrics. Each charge has the lowest form that a search found near that site with the charge kept at the defect. Where a level lies outside the stack's gap, one of its charges is only metastable, and may lie several eV over a form that gives its carrier to the bands. A layer's band edges are calculated apart, in the same functional on a k-mesh, and lined up by the potential at its inner atoms. They are the bulk material's, and lack a thin layer's confinement, though a monolayer's are those of the lone sheet. A crystal's have r²SCAN's shift from spin–orbit coupling, which nothing else has, and a glass's lie in the tails of its bands. Against 10 measured levels of dangling bonds at Si and SiC under SiO₂, HSE06 was 0.58 eV off on average (28% of the gap). That failed our check, as it did no better between like cases than predicting no change. On Si its +1/0 levels were on average 0.31 eV too low (28%), and its 0/−1 levels 0.13 eV too high (12%). On SiC those of a C adatom over a second-layer C, which may not be the measured centre, were 2.01 eV too high (62%). On the hollow site, which was tried afterwards, its +1/0 level was 0.43 eV too low (13%), and its 0/−1 level 0.92 eV too high (28%). Against 46 measured levels of main-group defects in bulk crystals, placed in the middle of such stacks' channels, HSE06 gave a value for 43, and was 0.13 eV off on average (7% of the gap). That missed our marks, but beat predicting no change between like cases. Against 24 measured levels of transition metals placed likewise, HSE06 was 0.18 eV off on average (13% of the gap). That passed our check. Against 9 measured levels in insulators, which are less surely assigned, HSE06 gave a value for 7, and was 0.54 eV off on average (8% of the insulator's calculated gap), mostly too low. That missed our marks, but beat predicting no change between like cases. Against 36 measured valence offsets at insulators, HSE06 was 0.73 eV off on average (36% of their size), mostly too low. That missed our marks, but beat predicting no change between like cases. HSE06's isotropic hyperfine couplings were a median of 22% from 9 measured ones. That missed our marks, but beat predicting no change between like cases. On Al₂O₃ on Al₀.₂₅Ga₀.₇₅N(0001): The disorder of so small a cell leaves a built-in field of about 0.6 V/nm in the film, in HSE06, which shifts its levels with depth. The Al₂O₃ has partly ordered, following the crystal, with its O in five planes, so it is no true glass, though its band edges are taken as the glass's."], "members": [{"member": "4.1 Å into the Al₀.₂₅Ga₀.₇₅N from interface 2, the N face, (000-1), of Al₀.₂₅Ga₀.₇₅N under Al₂O₃ (at Al47, which was bonded to four N)", "note": "In HSE06's charge +4, +3 and +2 a neighbouring N has moved into the vacant site and left its own, which makes another defect. So a level between such a charge and another joins two different defects. A cell of twice the area moves HSE06's energy of charge +4 by +0.30 eV, so the values aren't converged to better than that.", "HSE06": 13.15, "HISS": 14.26, "r²SCAN": 11.89}, {"member": "6.0 Å into the Al₀.₂₅Ga₀.₇₅N from interface 1, the Ga face, (0001), of Al₀.₂₅Ga₀.₇₅N under Al₂O₃ (at Al83, which was bonded to four N)", "note": "In HSE06's charge +4, +3 and +2 a neighbouring N has moved into the vacant site and left its own, which makes another defect. So a level between such a charge and another joins two different defects. ", "HSE06": 13.37, "HISS": 14.51, "r²SCAN": 12.08}], "agreement": {"margin": 0.05, "all methods": {"on_each_member's_sign": {"agree": 2, "disagree": 0}, "on_each_pair's_order": {"agree": 1, "disagree": 0}}, "HISS against HSE06": {"on_each_member's_sign": {"agree": 2, "disagree": 0}, "on_each_pair's_order": {"agree": 1, "disagree": 0}, "mean_difference": 1.12, "mean_absolute_difference_as_percent_of_the_mean_size": 8.5, "mean_absolute_difference_in_changes_between_members_as_percent_of_their_mean_size": 13.6}, "r²SCAN against HSE06": {"on_each_member's_sign": {"agree": 2, "disagree": 0}, "on_each_pair's_order": {"agree": 1, "disagree": 0}, "mean_difference": -1.27, "mean_absolute_difference_as_percent_of_the_mean_size": 9.6, "mean_absolute_difference_in_changes_between_members_as_percent_of_their_mean_size": 13.6}}}, {"quantity": "the formation energy of charge −3, in eV, with atoms exchanged with their elements and the Fermi level at the valence edge of Al₀.₂₅Ga₀.₇₅N", "methods_and_checks": ["Plane-wave PAW DFT, with waves that fade out about a cutoff of 510 eV and end at 561, the one k-point (¼, ¼, ¼) and 0.01 eV of Gaussian smearing. The meta-GGA r²SCAN and the screened hybrid HSE06 each relaxed all the atoms, at a fixed lattice. Each cell is a periodic stack of 200 to 350 atoms or so, and a charge's images are corrected for in a model of layered dielectrics. Each charge has the lowest form that a search found near that site with the charge kept at the defect. Where a level lies outside the stack's gap, one of its charges is only metastable, and may lie several eV over a form that gives its carrier to the bands. A layer's band edges are calculated apart, in the same functional on a k-mesh, and lined up by the potential at its inner atoms. They are the bulk material's, and lack a thin layer's confinement, though a monolayer's are those of the lone sheet. A crystal's have r²SCAN's shift from spin–orbit coupling, which nothing else has, and a glass's lie in the tails of its bands. Against 10 measured levels of dangling bonds at Si and SiC under SiO₂, HSE06 was 0.58 eV off on average (28% of the gap). That failed our check, as it did no better between like cases than predicting no change. On Si its +1/0 levels were on average 0.31 eV too low (28%), and its 0/−1 levels 0.13 eV too high (12%). On SiC those of a C adatom over a second-layer C, which may not be the measured centre, were 2.01 eV too high (62%). On the hollow site, which was tried afterwards, its +1/0 level was 0.43 eV too low (13%), and its 0/−1 level 0.92 eV too high (28%). Against 46 measured levels of main-group defects in bulk crystals, placed in the middle of such stacks' channels, HSE06 gave a value for 43, and was 0.13 eV off on average (7% of the gap). That missed our marks, but beat predicting no change between like cases. Against 24 measured levels of transition metals placed likewise, HSE06 was 0.18 eV off on average (13% of the gap). That passed our check. Against 9 measured levels in insulators, which are less surely assigned, HSE06 gave a value for 7, and was 0.54 eV off on average (8% of the insulator's calculated gap), mostly too low. That missed our marks, but beat predicting no change between like cases. Against 36 measured valence offsets at insulators, HSE06 was 0.73 eV off on average (36% of their size), mostly too low. That missed our marks, but beat predicting no change between like cases. HSE06's isotropic hyperfine couplings were a median of 22% from 9 measured ones. That missed our marks, but beat predicting no change between like cases. On Al₂O₃ on Al₀.₂₅Ga₀.₇₅N(0001): The disorder of so small a cell leaves a built-in field of about 0.6 V/nm in the film, in HSE06, which shifts its levels with depth. The Al₂O₃ has partly ordered, following the crystal, with its O in five planes, so it is no true glass, though its band edges are taken as the glass's."], "members": [{"member": "4.1 Å into the Al₀.₂₅Ga₀.₇₅N from interface 2, the N face, (000-1), of Al₀.₂₅Ga₀.₇₅N under Al₂O₃ (at Al47, which was bonded to four N)", "note": "In HSE06's charge +4, +3 and +2 a neighbouring N has moved into the vacant site and left its own, which makes another defect. So a level between such a charge and another joins two different defects. A cell of twice the area moves HSE06's energy of charge +4 by +0.30 eV, so the values aren't converged to better than that.", "HSE06": 15.57, "HISS": 17.15, "r²SCAN": 13.83}, {"member": "6.0 Å into the Al₀.₂₅Ga₀.₇₅N from interface 1, the Ga face, (0001), of Al₀.₂₅Ga₀.₇₅N under Al₂O₃ (at Al83, which was bonded to four N)", "note": "In HSE06's charge +4, +3 and +2 a neighbouring N has moved into the vacant site and left its own, which makes another defect. So a level between such a charge and another joins two different defects. ", "HSE06": 15.83, "HISS": 17.46, "r²SCAN": 14.07}], "agreement": {"margin": 0.05, "all methods": {"on_each_member's_sign": {"agree": 2, "disagree": 0}, "on_each_pair's_order": {"agree": 1, "disagree": 0}}, "HISS against HSE06": {"on_each_member's_sign": {"agree": 2, "disagree": 0}, "on_each_pair's_order": {"agree": 1, "disagree": 0}, "mean_difference": 1.6, "mean_absolute_difference_as_percent_of_the_mean_size": 10.2, "mean_absolute_difference_in_changes_between_members_as_percent_of_their_mean_size": 19.2}, "r²SCAN against HSE06": {"on_each_member's_sign": {"agree": 2, "disagree": 0}, "on_each_pair's_order": {"agree": 1, "disagree": 0}, "mean_difference": -1.75, "mean_absolute_difference_as_percent_of_the_mean_size": 11.1, "mean_absolute_difference_in_changes_between_members_as_percent_of_their_mean_size": 7.7}}}]}